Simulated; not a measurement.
{"formula": "MnAl", "space_group": "P4/mmm", "property": "orbital make-up of the electronic states", "method": {"name": "r²SCAN, with Löwdin's projections of the states", "program": "our DFT code", "known_error": "In our tests on 61 crystals, our DFT code and VASP agreed within 0.05 eV on a centre and 1 point on a share nine times in ten, but another choice of orbitals often changes a share by 10 to 60% of itself, and typically moves a centre by 0.1 eV, or by 0.3 for an early metal's d and 0.7 for a metal's p."}, "notes": ["Our DFT code projects the states on free atoms' orbitals, made orthogonal by Löwdin's method, and our own script averages over energy, so counts and shares are approximate.", "A shell's centre is the mean energy of the middle 80% of its filled states, over all its element's atoms, and its marks are the means around their 10% and 90% points. Its count includes its share of the bonds, so a formally empty shell has one too.", "Energies are from the Fermi level, and states are counted down to −12 eV, or −17 for Al 3p. A shell may have gaps between its marks, so its centre is a mean and needn't be a level. Weight in a distant band can pull a mark far out, and the centre too.", "Densities of states are of both spins, and are converged to about 5%, except beside narrow peaks and in dips. Those at the Fermi level are averaged over about 0.1 eV, so beside a steep edge they take in its tail.", "The rest of the states lies in shells that aren't named, such as most elements' outer s, or in no orbital, as between the atoms. Most metals' empty p shells aren't projected on, so their neighbours' counts and shares take in part of that weight.", "The remaining notes are on the crystal's structure and ground state.", "r²SCAN can give a metal moments that are too large, or that the real one lacks, and can choose the wrong order.", "r²SCAN's large moments on Mn made several metals' volumes over 5% too large in our tests."], "caution": "The crystal's structure or ground state is in some doubt; see the notes after the results.", "values": {"filled_shells": {"Mn 3d": {"electrons_per_atom": 5.8, "centre_eV": -2.39, "lower_mark_eV": -4.2, "upper_mark_eV": -0.7}, "Al 3p": {"electrons_per_atom": 2.5, "centre_eV": -3.68, "lower_mark_eV": -7.5, "upper_mark_eV": -0.9}}, "states_at_the_fermi_level_per_eV_per_atom": 0.36, "mean_states_per_eV_per_atom_in_ranges_from_the_fermi_level": {"−1.5 to 0 eV": 0.65, "−0.3 to 0 eV": 0.3, "0 to 0.3 eV": 0.43, "0 to 1.5 eV": 0.45}, "shares_at_the_fermi_level_percent": {"Mn 3d": 62, "Al 3p": 29, "the rest": 9}, "states_at_the_fermi_level_per_eV_per_atom_of_its_element": {"Mn 3d": 0.45, "Al 3p": 0.21}}, "structure": {"cell": {"a": 2.784, "c": 3.583}, "sites": [["Mn", "1a", 0, 0, 0], ["Al", "1d", 0.5, 0.5, 0.5]], "relaxed_in": "r²SCAN", "starting_structure": "a calculated one from the Materials Project"}, "ground_state": {"method": "r²SCAN", "program": "our DFT code", "energy_above_hull_meV_per_atom": 0, "magnetic_order": "antiferromagnetic"}, "notes_on_the_results": {"notes": ["Within 1.5 eV of the Fermi level the density of states, per eV and atom and averaged over about 0.1 eV, is highest (1.24) at −0.75 eV. It stays above half of that from −0.97 to −0.43 eV. Within 1.5 eV of the Fermi level it is lowest (0.27) at +1.00 eV.", "The remaining notes are on the crystal's structure and ground state.", "The crystal's relaxation began in space group Pm-3m with 2 atoms in the primitive cell, and didn't keep that symmetry.", "Against the structure on which the magnetic orders were first compared, the lowest one's relaxation strains the crystal by up to 16.7%."]}, "run_times": {"this_property": ["Our DFT code, r²SCAN single point with density of states (4 atoms, 845 k-points, 4,761-point k-mesh for the density of states, spin-polarised): 11 s on 4 vCPUs (AMD EPYC)."]}}